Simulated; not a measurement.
{"formula": "Sc2AgZn3", "space_group": "Pmm2", "property": "orbital make-up of the electronic states", "method": {"name": "r²SCAN, with Löwdin's projections of the states", "program": "our DFT code", "known_error": "In our tests on 61 crystals, our DFT code and VASP agreed within 0.05 eV on a centre and 1 point on a share nine times in ten, but another choice of orbitals often changes a share by 10 to 60% of itself, and typically moves a centre by 0.1 eV, or by 0.3 for an early metal's d and 0.7 for a metal's p."}, "notes": ["Our DFT code projects the states on free atoms' orbitals, made orthogonal by Löwdin's method, and our own script averages over energy, so counts and shares are approximate.", "A shell's centre is the mean energy of the middle 80% of its filled states, over all its element's atoms, and its marks are the means around their 10% and 90% points. Its count includes its share of the bonds, so a formally empty shell has one too.", "In our tests against measurement (in arXiv:1505.05245 and arXiv:2007.11150), r²SCAN put the d states of Zn and Cd 1.6 to 3.2 eV too high.", "Energies are from the Fermi level, and states are counted down to −12 eV, or −17 for Sc 3d and Zn 3d. A shell may have gaps between its marks, so its centre is a mean and needn't be a level. Weight in a distant band can pull a mark far out, and the centre too.", "Densities of states are of both spins, and are converged to about 5%, except beside narrow peaks and in dips. Those at the Fermi level are averaged over about 0.1 eV, so beside a steep edge they take in its tail.", "The rest of the states lies in shells that aren't named, such as most elements' outer s, or in no orbital, as between the atoms. Most metals' empty p shells aren't projected on, so their neighbours' counts and shares take in part of that weight.", "The d shell of Sc is wide enough to take in part of the neighbours' states, so its weight in the filled states and at the Fermi level can be too high."], "structure": {"cell": {"a": 3.165, "b": 4.378, "c": 7.653}, "sites": [["Sc", "1a", 0, 0, 0], ["Sc", "1b", 0, 0.5, 0.5036], ["Ag", "1c", 0.5, 0, 0.3365], ["Zn", "1c", 0.5, 0, 0.6752], ["Zn", "1d", 0.5, 0.5, 0.1598], ["Zn", "1d", 0.5, 0.5, 0.8343]], "relaxed_in": "r²SCAN", "starting_structure": "a guess, made by putting other elements into a known structure and scaling its cell"}, "values": {"filled_shells": {"Sc 3d": {"electrons_per_atom": 2.1, "centre_eV": -1.7, "lower_mark_eV": -5.4, "upper_mark_eV": -0.2}, "Ag 4d": {"electrons_per_atom": 9.8, "centre_eV": -5.32, "lower_mark_eV": -6.3, "upper_mark_eV": -4.6}, "Zn 3d": {"electrons_per_atom": 9.9, "centre_eV": -7.34, "lower_mark_eV": -7.7, "upper_mark_eV": -6.8}}, "states_at_the_fermi_level_per_eV_per_atom": 0.58, "mean_states_per_eV_per_atom_in_ranges_from_the_fermi_level": {"−1.5 to 0 eV": 0.54, "−0.3 to 0 eV": 0.5, "0 to 0.3 eV": 0.75, "0 to 1.5 eV": 0.61}, "shares_at_the_fermi_level_percent": {"Sc 3d": 64, "Ag 4d": 2, "Zn 3d": 1, "the rest": 34}, "states_at_the_fermi_level_per_eV_per_atom_of_its_element": {"Sc 3d": 1.12, "Ag 4d": 0.055, "Zn 3d": 0.012}}, "ground_state": {"method": "r²SCAN", "program": "our DFT code", "energy_above_hull_meV_per_atom": 38, "magnetic_order": "none"}, "notes_on_the_results": {"notes": ["Within 1.5 eV of the Fermi level the density of states, per eV and atom and averaged over about 0.1 eV, is highest (0.88) at +0.30 eV. It stays above half of that from −1.23 to +1.13 eV. Within 1.5 eV of the Fermi level it is lowest (0.31) at the lower end of that range."]}, "run_times": {"this_property": ["Our DFT code, r²SCAN single point with density of states (6 atoms, 440 k-points, 2,835-point k-mesh for the density of states): 16 s on 16 vCPUs (AMD EPYC)."]}}